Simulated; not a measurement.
{"formula": "V2C", "space_group": "Pnma", "property": "plasma frequency and Fermi velocity", "method": {"name": "r²SCAN", "program": "The DFT code and BoltzTraP2 26.3.1", "known_error": "In our tests on 28 metals, its plasma frequencies missed the measured ones by 13% in the median and were mostly too high, most of all in the magnets Fe and FeSn, at 1.7 and 2.6 times the measured."}, "notes": ["BoltzTraP2 interpolated the bands from 4830 irreducible k-points. The sums over the Fermi surface are at 300 K, without spin–orbit coupling. The plasma frequency is Drude's, unscreened. All electrons are taken to have one mean free path λ, which isn't calculated. Correlations that make electrons heavier are left out."], "structure": {"cell": {"a": 10.042, "b": 2.852, "c": 4.513}, "sites": [["V", "4c", 0.0465, 0.25, 0.2481], ["V", "4c", 0.2013, 0.25, 0.7294], ["C", "4c", 0.3738, 0.25, 0.4892]], "relaxed_in": "r²SCAN", "starting_structure": "a calculated one from the Alexandria database"}, "values": {"plasma_frequency_eV": 2.01, "rms_fermi_velocity_1e5_m_per_s": 2.49, "resistivity_times_mean_free_path_1e-16_ohm_m2": 32.9, "lowest_plasma_frequency_eV": 1.96, "highest_plasma_frequency_eV": 2.04, "resistivity_times_mean_free_path_along_best_axis_1e-16_ohm_m2": 30.7, "resistivity_times_mean_free_path_along_worst_axis_1e-16_ohm_m2": 35.2}, "ground_state": {"method": "r²SCAN", "program": "dft", "energy_above_hull_meV_per_atom": 0, "magnetic_order": "none"}, "notes_on_the_results": {"notes": ["The plasma frequency is 2.04 eV along b, 2.03 along c and 1.96 along a, with a root mean square of 2.01. On their own k-mesh, these sums have 0.27 states per eV and atom at the Fermi level.", "The resistivity times λ is 30.7 × 10⁻¹⁶ Ω m² along b, 33.0 along a and 35.2 along c, with a harmonic mean of 32.9."]}, "run_times": {"this_property": ["r²SCAN single point with band energies, 13 runs (12 atoms, 360 k-points): from 9 s (bands at 114 k-points) to 30 s (bands at 1,208 k-points) on 16 vCPUs (AMD EPYC), summing to 4.0 min.", "BoltzTraP2, band interpolation and Boltzmann transport, 4 runs (12 atoms, 8 bands): from 4 s (114 irreducible k-points) to 21 s (1,815 irreducible k-points) on 4 vCPUs (AMD EPYC), summing to 36 s.", "BoltzTraP2, band interpolation and Boltzmann transport (12 atoms, 8 bands, 4,830 irreducible k-points): 91 s on 32 vCPUs (AMD EPYC).", "Together these used 1.9 vCPU-hours."]}}